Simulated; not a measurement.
{"formula": "Bi3FeO6", "space_group": "Cmc2_1", "property": "infrared spectrum", "method": {"name": "r²SCAN+U (U = 2.5 eV on Fe), from the harmonic vibrations at Γ and the Born charges, with those charges from Berry phases, and with the electronic permittivity in HSE06", "program": "dft", "known_error": "In our tests of r²SCAN on 200 measured infrared and Raman lines of 41 crystals, half of the frequencies were within 1.6% and nine in ten within 7%, soft ones worst, but no intensity was compared with a measurement; none of those tests was on a magnet."}, "notes": ["By symmetry, the optical modes are 13A2, seen in Raman spectra alone; and 16A1 + 12B1 + 16B2, seen in both Raman and infrared spectra.", "The lines are at their harmonic, transverse frequencies, and a negative one is imaginary. Stability away from Γ wasn't calculated. Intensities are areas, averaged over directions and for a mole of the formula as it's written. A relative one has the largest as 100, and is null where symmetry forbids the line. Brackets give the direction of the field that is absorbed. Only the main shares of the kinetic energy are given. A line with no motion named may still stretch bonds.", "r²SCAN can greatly overstate the polar distortion of a salt of Pb or Bi, and the frequencies and the static permittivity may then be well off.", "The values leave out spin–orbit coupling.", "The remaining notes are on the crystal's structure and ground state.", "In our tests on oxides, the gap in r²SCAN with a U missed measured ones by 0.5 eV on average, and was about as often too wide as too narrow.", "With spin–orbit coupling a gap in r²SCAN+U is usually too narrow, so it needn't be nearer the real one than the gap without.", "r²SCAN+U can choose the wrong magnetic order, or give one to a crystal that really has none."], "caution": "Some of these results are doubtful; see the notes after them.", "values": {"infrared_active_lines": 44, "strongest_line_cm-1": null, "as_calculated_for_the_unstable_structure": {"strongest_line_cm-1": 591, "its_intensity_km_per_mol": 1145, "total_intensity_km_per_mol": 10577, "highest_polar_longitudinal_frequency_cm-1": 675, "lines": [{"frequency_cm-1": -91, "symmetry": "B1 (∥ a)", "relative_intensity": 24, "raman_active": true, "kinetic_energy": "O 73%, Bi 22%", "motion": "stretches Bi–O"}, {"frequency_cm-1": -7, "symmetry": "A2", "relative_intensity": null, "raman_active": true, "kinetic_energy": "Bi 87%"}, {"frequency_cm-1": 58, "symmetry": "A1 (∥ c)", "relative_intensity": 3, "raman_active": true, "kinetic_energy": "Bi 84%"}, {"frequency_cm-1": 66, "symmetry": "A2", "relative_intensity": null, "raman_active": true, "kinetic_energy": "Bi 93%"}, {"frequency_cm-1": 68, "symmetry": "B2 (∥ b)", "relative_intensity": 0, "raman_active": true, "kinetic_energy": "Bi 98%"}, {"frequency_cm-1": 70, "symmetry": "B1 (∥ a)", "relative_intensity": 9, "raman_active": true, "kinetic_energy": "Bi 84%"}, {"frequency_cm-1": 80, "symmetry": "A1 (∥ c)", "relative_intensity": 1, "raman_active": true, "kinetic_energy": "Bi 68%, Fe 22%"}, {"frequency_cm-1": 82, "symmetry": "B1 (∥ a)", "relative_intensity": 9, "raman_active": true, "kinetic_energy": "Bi 81%"}, {"frequency_cm-1": 84, "symmetry": "A2", "relative_intensity": null, "raman_active": true, "kinetic_energy": "Bi 87%"}, {"frequency_cm-1": 85, "symmetry": "A1 (∥ c)", "relative_intensity": 0, "raman_active": true, "kinetic_energy": "Bi 66%, Fe 19%, O 15%"}, {"frequency_cm-1": 88, "symmetry": "B2 (∥ b)", "relative_intensity": 3, "raman_active": true, "kinetic_energy": "Bi 90%"}, {"frequency_cm-1": 97, "symmetry": "B1 (∥ a)", "relative_intensity": 64, "raman_active": true, "kinetic_energy": "O 66%, Bi 34%"}, {"frequency_cm-1": 101, "symmetry": "B2 (∥ b)", "relative_intensity": 24, "raman_active": true, "kinetic_energy": "Bi 60%, O 21%, Fe 19%"}, {"frequency_cm-1": 104, "symmetry": "A2", "relative_intensity": null, "raman_active": true, "kinetic_energy": "Bi 87%"}, {"frequency_cm-1": 117, "symmetry": "B2 (∥ b)", "relative_intensity": 22, "raman_active": true, "kinetic_energy": "O 37%, Fe 33%, Bi 30%"}, {"frequency_cm-1": 120, "symmetry": "A1 (∥ c)", "relative_intensity": 0, "raman_active": true, "kinetic_energy": "Bi 67%, O 26%"}, {"frequency_cm-1": 136, "symmetry": "B2 (∥ b)", "relative_intensity": 0, "raman_active": true, "kinetic_energy": "Bi 78%, O 16%"}, {"frequency_cm-1": 139, "symmetry": "A2", "relative_intensity": null, "raman_active": true, "kinetic_energy": "O 75%", "motion": "turns FeO₄ groups"}, {"frequency_cm-1": 145, "symmetry": "A1 (∥ c)", "relative_intensity": 3, "raman_active": true, "kinetic_energy": "Bi 71%, O 20%"}, {"frequency_cm-1": 149, "symmetry": "B1 (∥ a)", "relative_intensity": 19, "raman_active": true, "kinetic_energy": "Bi 59%, O 39%"}, {"frequency_cm-1": 169, "symmetry": "A2", "relative_intensity": null, "raman_active": true, "kinetic_energy": "O 66%, Fe 22%"}, {"frequency_cm-1": 170, "symmetry": "A1 (∥ c)", "relative_intensity": 75, "raman_active": true, "kinetic_energy": "O 68%, Fe 16%, Bi 16%"}, {"frequency_cm-1": 176, "symmetry": "A1 (∥ c)", "relative_intensity": 25, "raman_active": true, "kinetic_energy": "O 60%, Fe 22%, Bi 18%"}, {"frequency_cm-1": 184, "symmetry": "B1 (∥ a)", "relative_intensity": 20, "raman_active": true, "kinetic_energy": "O 67%, Bi 21%"}, {"frequency_cm-1": 191, "symmetry": "B2 (∥ b)", "relative_intensity": 8, "raman_active": true, "kinetic_energy": "O 66%, Bi 30%"}, {"frequency_cm-1": 199, "symmetry": "A2", "relative_intensity": null, "raman_active": true, "kinetic_energy": "O 76%"}, {"frequency_cm-1": 218, "symmetry": "A2", "relative_intensity": null, "raman_active": true, "kinetic_energy": "O 96%"}, {"frequency_cm-1": 222, "symmetry": "B2 (∥ b)", "relative_intensity": 92, "raman_active": true, "kinetic_energy": "O 57%, Fe 34%"}, {"frequency_cm-1": 229, "symmetry": "A1 (∥ c)", "relative_intensity": 26, "raman_active": true, "kinetic_energy": "O 89%"}, {"frequency_cm-1": 235, "symmetry": "B2 (∥ b)", "relative_intensity": 0, "raman_active": true, "kinetic_energy": "O 90%", "motion": "bends FeO₄ groups"}, {"frequency_cm-1": 242, "symmetry": "B1 (∥ a)", "relative_intensity": 2, "raman_active": true, "kinetic_energy": "O 89%", "motion": "turns FeO₄ groups"}, {"frequency_cm-1": 242, "symmetry": "A1 (∥ c)", "relative_intensity": 13, "raman_active": true, "kinetic_energy": "O 76%"}, {"frequency_cm-1": 246, "symmetry": "A2", "relative_intensity": null, "raman_active": true, "kinetic_energy": "O 81%, Fe 15%", "motion": "stretches Bi–O"}, {"frequency_cm-1": 249, "symmetry": "B2 (∥ b)", "relative_intensity": 31, "raman_active": true, "kinetic_energy": "O 78%"}, {"frequency_cm-1": 257, "symmetry": "B1 (∥ a)", "relative_intensity": 57, "raman_active": true, "kinetic_energy": "O 60%, Fe 37%", "motion": "bends FeO₄ groups"}, {"frequency_cm-1": 262, "symmetry": "B2 (∥ b)", "relative_intensity": 13, "raman_active": true, "kinetic_energy": "O 76%, Fe 17%"}, {"frequency_cm-1": 270, "symmetry": "A1 (∥ c)", "relative_intensity": 0, "raman_active": true, "kinetic_energy": "O 91%", "motion": "stretches Bi–O"}, {"frequency_cm-1": 299, "symmetry": "A1 (∥ c)", "relative_intensity": 42, "raman_active": true, "kinetic_energy": "O 82%", "motion": "stretches Bi–O"}, {"frequency_cm-1": 313, "symmetry": "A2", "relative_intensity": null, "raman_active": true, "kinetic_energy": "O 98%", "motion": "stretches Bi–O"}, {"frequency_cm-1": 320, "symmetry": "B1 (∥ a)", "relative_intensity": 0, "raman_active": true, "kinetic_energy": "O 97%", "motion": "stretches Bi–O"}, {"frequency_cm-1": 354, "symmetry": "A2", "relative_intensity": null, "raman_active": true, "kinetic_energy": "O 97%", "motion": "stretches Bi–O"}, {"frequency_cm-1": 370, "symmetry": "A1 (∥ c)", "relative_intensity": 34, "raman_active": true, "kinetic_energy": "O 87%", "motion": "bends FeO₄ groups"}, {"frequency_cm-1": 377, "symmetry": "B2 (∥ b)", "relative_intensity": 10, "raman_active": true, "kinetic_energy": "O 90%", "motion": "stretches Bi–O"}, {"frequency_cm-1": 403, "symmetry": "B1 (∥ a)", "relative_intensity": 54, "raman_active": true, "kinetic_energy": "O 97%", "motion": "bends FeO₄ groups"}, {"frequency_cm-1": 449, "symmetry": "B2 (∥ b)", "relative_intensity": 2, "raman_active": true, "kinetic_energy": "O 97%", "motion": "stretches Bi–O"}, {"frequency_cm-1": 478, "symmetry": "B1 (∥ a)", "relative_intensity": 0, "raman_active": true, "kinetic_energy": "O 84%", "motion": "stretches Fe–O antisymmetrically"}, {"frequency_cm-1": 487, "symmetry": "A1 (∥ c)", "relative_intensity": 4, "raman_active": true, "kinetic_energy": "O 79%, Fe 20%", "motion": "stretches Fe–O antisymmetrically"}, {"frequency_cm-1": 494, "symmetry": "A2", "relative_intensity": null, "raman_active": true, "kinetic_energy": "O 89%", "motion": "stretches Bi–O"}, {"frequency_cm-1": 506, "symmetry": "B2 (∥ b)", "relative_intensity": 20, "raman_active": true, "kinetic_energy": "O 86%", "motion": "stretches Fe–O antisymmetrically"}, {"frequency_cm-1": 536, "symmetry": "B1 (∥ a)", "relative_intensity": 79, "raman_active": true, "kinetic_energy": "O 93%", "motion": "stretches Bi–O"}, {"frequency_cm-1": 537, "symmetry": "B2 (∥ b)", "relative_intensity": 26, "raman_active": true, "kinetic_energy": "O 80%, Fe 19%", "motion": "stretches Fe–O antisymmetrically"}, {"frequency_cm-1": 539, "symmetry": "A1 (∥ c)", "relative_intensity": 1, "raman_active": true, "kinetic_energy": "O 90%", "motion": "stretches Bi–O"}, {"frequency_cm-1": 552, "symmetry": "A2", "relative_intensity": null, "raman_active": true, "kinetic_energy": "O 88%", "motion": "stretches Bi–O"}, {"frequency_cm-1": 591, "symmetry": "A1 (∥ c)", "relative_intensity": 100, "raman_active": true, "kinetic_energy": "O 82%, Fe 18%", "motion": "stretches Fe–O antisymmetrically"}, {"frequency_cm-1": 595, "symmetry": "B2 (∥ b)", "relative_intensity": 4, "raman_active": true, "kinetic_energy": "O 90%", "motion": "stretches Bi–O"}, {"frequency_cm-1": 605, "symmetry": "A1 (∥ c)", "relative_intensity": 0, "raman_active": true, "kinetic_energy": "O 98%", "motion": "stretches Fe–O symmetrically"}, {"frequency_cm-1": 618, "symmetry": "B2 (∥ b)", "relative_intensity": 0, "raman_active": true, "kinetic_energy": "O 96%", "motion": "stretches Fe–O symmetrically"}]}}, "structure": {"cell": {"a": 9.512, "b": 11.786, "c": 5.503}, "sites": [["Bi", "4a", 0, 0.1028, 0], ["Bi", "8b", 0.193, 0.3836, -0.0132], ["Fe", "4a", 0, 0.3063, 0.54], ["O", "4a", 0, 0.2744, 0.2079], ["O", "4a", 0, 0.4421, 0.7199], ["O", "8b", 0.1526, 0.034, 0.252], ["O", "8b", 0.1631, 0.2468, 0.7009]], "relaxed_in": "r²SCAN+U (U = 2.5 eV on Fe)", "starting_structure": "a calculated one from the Alexandria database"}, "ground_state": {"method": "r²SCAN+U", "program": "dft", "energy_above_hull_meV_per_atom": 70, "magnetic_order": "antiferromagnetic"}, "notes_on_the_results": {"notes": ["The field's k-mesh was a little too coarse. So HSE06's response is corrected by half of the change that PBEsol+U shows from that mesh to a converged one, since HSE06's electronic permittivity changed by about that share in our tests. Uncorrected, the mean electronic permittivity is 5.53. In our tests HSE06's electronic permittivity was 5% below the measured one in MnO, and 7 to 25% below PBEsol+U's in four oxides.", "The second strongest line, at 222 cm⁻¹, is 92% as strong as the strongest, so a small error could make them change places. No line or strength counts as a value, since the structure is unstable.", "The Born charges, as means over directions and each element's atoms, are 4.62 for Bi, 2.84 for Fe and −2.78 for O.", "An imaginary frequency means that in r²SCAN+U the crystal would distort along that vibration. Moving the atoms along the vibration at 91i cm⁻¹ would lower the space group to Cc."]}, "run_times": {"this_property": ["r²SCAN+U finite-difference Γ-point phonons with their ground state (20 atoms, 54 k-points, spin-polarised): 26 min on 16 vCPUs (AMD EPYC).", "r²SCAN+U single point with Berry-phase polarisation, 35 runs (20 atoms, 96 k-points, spin-polarised): 83 s to 3.5 min each on 16 vCPUs, summing to 75 min.", "HSE06 single point (20 atoms, 16 k-points, spin-polarised): 4.4 min on 16 vCPUs (AMD EPYC).", "HSE06 DFPT permittivity and Born charges with their ground state (20 atoms, 16 k-points, spin-polarised): 21 min on 32 vCPUs (AMD EPYC).", "PBEsol+U single point (20 atoms, 32 k-points, spin-polarised): 22 s on 4 vCPUs (AMD EPYC).", "PBEsol+U single point (20 atoms, 120 k-points, spin-polarised): 39 s on 16 vCPUs (AMD EPYC).", "PBEsol+U single point with band energies, 2 runs (20 atoms, 120 k-points, spin-polarised): 44 s (bands at 10 k-points) and 72 s (bands at 79 k-points) on 16 vCPUs (AMD EPYC).", "PBEsol+U DFPT permittivity and Born charges with their ground state, 2 runs (20 atoms, spin-polarised): 2.2 min (16 k-points) and 5.5 min (54 k-points, 96-point k-mesh for the field's response in a reduced basis) on 16 vCPUs (AMD EPYC).", "Together these used 42 vCPU-hours."]}}